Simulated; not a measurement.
{"formula": "ScZr3Ti2", "space_group": "P-62m", "property": "magnetic ground state among collinear orders", "method": {"name": "r²SCAN", "program": "dft", "known_error": "On metals with no moment on V to Ni or in an f shell in our tests, it told rightly whether a magnet has a net moment or is an antiferromagnet in 4 of 7, gave moments to 7 of 18 that have no magnetic order, and made weak magnets' moments several times too large. Its competing phases and elements may have used any of our builds. Put on one zero, their energies agreed within 0.13 meV per atom in nine of ten, but about one magnetic run in fifty ended in another state."}, "notes": ["The moments are spins alone, and a site's is that within a sphere whose radius is about 0.4 of its atom's shortest bond.", "r²SCAN can give a metal moments that are too large, or that the real one lacks, and can choose the wrong order."], "caution": "Some of these results are doubtful; see the notes after them.", "structure": {"cell": {"a": 5.504, "c": 4.983}, "sites": [["Sc", "1a", 0, 0, 0], ["Zr", "3g", 0.3502, 0, 0.5], ["Ti", "2c", "1/3", "2/3", 0]], "relaxed_in": "r²SCAN", "starting_structure": "a calculated one from the Open Quantum Materials Database"}, "values": {"magnetic_order": "antiferromagnetic", "kind_of_order_is_decided_in_this_method": true, "net_moment_μB_per_formula_unit": 0.0, "site_moments_μB": {"Ti": [1.0, -1.0]}, "list_of_orders": [{"order": "the ground state's order (spins opposed in all of the Ti–Ti pairs at 3.17 Å)", "energy_meV_per_magnetic_atom": -23}, {"order": "no moments", "energy_meV_per_magnetic_atom": 0}]}, "ground_state": {"method": "r²SCAN", "program": "dft", "energy_above_hull_meV_per_atom": 68}, "notes_on_the_results": {"notes": ["By their coarse meshes of k-points, the list's energies can be several meV off.", "Spins are opposed in all of the Ti–Ti pairs at 3.18 Å. The spins form alternating (100) layers, 1.6 to 3.2 Å apart.", "This is the lowest state found from 11 collinear starts. The list's distances and energies, per Ti, are from rougher runs with fewer k-points, on the structure relaxed from parallel spins. With the two compared states relaxed and with the full k-points, this state lies 25 meV per Ti below the state without moments."]}}